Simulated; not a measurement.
{"formula": "AuAlSe2", "space_group": "Ibam", "property": "refractive index and optical absorption", "method": {"name": "r²SCAN+rVV10 by independent particles, moved to HSE06's gap, without excitons, local fields, phonons or spin–orbit coupling", "program": "dft", "known_error": "In our tests on 54 crystals with direct gaps over 1.2 eV, it missed the refractive index measured below the gap by 3% on average, while Abbe numbers were about a quarter too high, and absorption near the edge was often only half the measured."}, "notes": ["Local fields would lower the index and the absorption most for light polarised perpendicular to its layers. In our tests on four layered semiconductors, that index less the one within the layers was 0.2 to 0.6 too high, so a large birefringence may be half the real one, and a small one many times too small or of the wrong sign. If p, d or f levels of Au form a band edge, spin–orbit coupling mixes them, which can shrink the spread between polarisations.", "The onsets share the error of HSE06's gap. In our tests on 150 semiconductors to which it gave 1 to 4 eV, HSE06 missed the measured gap by 0.3 eV on average, and was up to about 1 eV too narrow in ionic ones.", "Coordinates of k are in the reciprocal axes of the conventional cell.", "The remaining notes are on the crystal's structure and ground state.", "The gap in r²SCAN+rVV10 is typically 20 to 30% too narrow, by our tests.", "With spin–orbit coupling a gap in r²SCAN+rVV10 is usually too narrow, so it needn't be nearer the real one than the gap without."], "caution": "Some of these results are doubtful; see the notes after them.", "structure": {"cell": {"a": 6.598, "b": 9.407, "c": 6.189}, "sites": [["Au", "4c", 0, 0, 0], ["Al", "4b", 0.5, 0, 0.25], ["Se", "8j", 0.1911, 0.3551, 0]], "relaxed_in": "r²SCAN+rVV10", "starting_structure": "a guess, made by putting other elements into another crystal's structure, and relaxing or resizing it with learned potentials"}, "values": {"refractive_index_at_long_wavelengths": 2.64, "electronic_permittivity": 6.98, "refractive_index_at_589_nm": 2.9, "refractive_index_at_589_nm_by_polarisation": {"along a": 2.91, "along b": 2.67, "along c": 3.1}, "birefringence_at_long_wavelengths": 0.206, "birefringence_at_589_nm": 0.429, "abbe_number": null, "onset_of_direct_absorption_at_1_per_μm_eV": 2.28, "onset_above_band_gap_eV": 0.24, "onset_of_direct_absorption_at_10_per_μm_eV": 2.87, "direct_absorption_at_589_nm_per_μm": 0, "efficiency_of_an_ideal_solar_cell_0.5_μm_thick_by_direct_absorption_percent": 15.0}, "ground_state": {"method": "r²SCAN+rVV10", "program": "dft", "energy_above_hull_meV_per_atom": 1, "magnetic_order": "none"}, "notes_on_the_results": {"notes": ["Every transition is moved up by 0.39 eV, which makes the least direct gap 2.15 eV, as in HSE06. The band gap in HSE06 is 2.03 eV, and without phonons nothing is absorbed between the two.", "The transition across r²SCAN+rVV10's least direct gap, at the zone-boundary point k = (0, 1, 0), is allowed: its Kane energy 2|p|²/m is 1.93 eV, as a mean over polarisations (0.00 along a, 0.00 along b and 5.8 along c).", "Some polarisation reaches 1 per μm at 2.17 eV, and at 2.68 eV all of them do, a spread of 0.51 eV. By axis, it is first reached at 2.68 eV along a, 2.51 eV along b and 2.17 eV along c.", "Up to 9 eV, the mean ε₂, smoothed, has a peak of 11 at 5.5 eV.", "The mean index rises by 0.2421 from 656 to 486 nm, for an Abbe number of 7.9, which doesn't count, since the crystal absorbs at or near those wavelengths.", "Sunlight (AM1.5G) offers 13.9 mA/cm² above the band gap of 2.03 eV, of which a film 500 nm thick on a mirror, with no reflection at its front, absorbs 9.4 by direct transitions. With only the radiative loss of a perfect absorber with that gap, a film's efficiency would be 15.0%.", "Spin–orbit coupling, which is left out, narrows the least direct gap by 0.16 eV, and may move the onsets by as much. The absorption at 589 nm could then be much stronger.", "The remaining notes are on the crystal's structure and ground state.", "Only estimates put some other structures of this formula higher, so one may still be lower. They rest partly on a stored DFT result in the DFT code's r²SCAN+D4, shifted by a fit to the scale of the DFT code's r²SCAN+rVV10, and partly on a structure that a learned potential relaxed, and DFT didn't."]}, "run_times": {"this_property": ["HSE06 single point with band energies (8 atoms, 48 k-points, bands at 3 k-points): 17 s on 16 vCPUs (AMD EPYC).", "r²SCAN+rVV10 single point with independent-particle optics, 2 runs (8 atoms, 108 k-points): 16 s (1 k-point for the optics, 15 empty bands) and 2.3 min (36 empty bands) on 4 vCPUs (AMD EPYC).", "Together these used 15 vCPU-minutes."]}}